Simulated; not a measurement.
{"formula": "Ce3Ni2Sn7", "space_group": "Cmmm", "property": "plasma frequency and Fermi velocity", "method": {"name": "r²SCAN", "program": "The DFT code and BoltzTraP2 26.3.1", "known_error": "In our tests on 28 metals, its plasma frequencies missed the measured ones by 13% in the median and were mostly too high, most of all in the magnets Fe and FeSn, at 1.7 and 2.6 times the measured."}, "notes": ["BoltzTraP2 interpolated the bands from 6061 irreducible k-points. The sums over the Fermi surface are at 300 K, without spin–orbit coupling. The plasma frequency is Drude's, unscreened. All electrons are taken to have one mean free path λ, which isn't calculated. Correlations that make electrons heavier are left out.", "These are the figures of the magnetic order that is given, and can change much with that order.", "Where Ce's 4f states lie at the Fermi level, their correlation can make the real velocity and plasma frequency far lower.", "The remaining notes are on the crystal's structure and ground state.", "r²SCAN leaves the 4f electron of trivalent Ce at the Fermi level, which can make an insulator a metal. A partly filled 4f shell has several states in r²SCAN, and a calculation can end in one that is up to 0.1 eV per atom above the lowest.", "r²SCAN can give a metal moments that are too large, or that the real one lacks, and can choose the wrong order."], "caution": "The crystal's structure or ground state is in some doubt; see the notes after the results.", "structure": {"cell": {"a": 4.601, "b": 27.496, "c": 4.581}, "sites": [["Ce", "2a", 0, 0, 0], ["Ce", "4j", 0, 0.3153, 0.5], ["Ni", "4i", 0, 0.1279, 0], ["Sn", "2c", 0.5, 0, 0.5], ["Sn", "4i", 0, 0.2184, 0], ["Sn", "4i", 0, 0.4105, 0], ["Sn", "4j", 0, 0.089, 0.5]], "relaxed_in": "r²SCAN", "starting_structure": "a measured one from the Crystallography Open Database"}, "values": {"plasma_frequency_eV": 2.66, "rms_fermi_velocity_1e5_m_per_s": 3.92, "resistivity_times_mean_free_path_1e-16_ohm_m2": 30.9, "lowest_plasma_frequency_eV": 1.78, "highest_plasma_frequency_eV": 3.25, "resistivity_times_mean_free_path_along_best_axis_1e-16_ohm_m2": 21.8, "resistivity_times_mean_free_path_along_worst_axis_1e-16_ohm_m2": 60.2, "spin_polarisation_of_current_percent": -17}, "ground_state": {"method": "r²SCAN", "program": "dft", "energy_above_hull_meV_per_atom": 0, "magnetic_order": "ferrimagnetic", "kind_of_order_is_decided_in_this_method": false}, "notes_on_the_results": {"notes": ["The plasma frequency is 3.25 eV along a, 2.75 along c and 1.78 along b, with a root mean square of 2.66.", "The resistivity times λ is 21.8 × 10⁻¹⁶ Ω m² along a, 28.9 along c and 60.2 along b, with a harmonic mean of 30.9.", "The mean plasma frequency is 1.72 eV for the majority spin and 2.04 eV for the minority spin, which add in squares. In these sums the two spins have 0.25 and 0.18 states per eV and atom, with root-mean-square velocities of 3.31 and 4.63 × 10⁵ m/s. With one relaxation time, the current's spin polarisation is 17%, in favour of the minority spin.", "The remaining notes are on the crystal's structure and ground state.", "The magnetic order is undecided, since the lowest states are too close to rank with confidence.", "A further run with spin–orbit coupling ended with markedly other moments than the ground state's, which may or may not be the coupling's doing."]}, "run_times": {"this_property": ["r²SCAN single point with band energies, 23 runs (12 atoms, 324 k-points, spin-polarised): from 5.0 min (bands at 60 k-points) to 15 min (bands at 673 k-points) on 16 vCPUs, summing to 3.1 h.", "BoltzTraP2, band interpolation and Boltzmann transport, 5 runs (12 atoms, 17 bands): from 3 s (60 irreducible k-points) to 39 s (2,313 irreducible k-points) on 4 vCPUs, summing to 60 s.", "BoltzTraP2, band interpolation and Boltzmann transport (12 atoms, 17 bands, 6,061 irreducible k-points): 2.2 min on 32 vCPUs (AMD EPYC).", "Together these used 51 vCPU-hours."]}}